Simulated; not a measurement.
{"material": "amorphous SiO₂/largely crystalline HfO₂ with an oxide layer of 50% Ag and 50% Sr, at 10.9×10¹⁴ cations/cm²", "family": "thinner and thicker dipole layers between amorphous silica and largely crystalline hafnia", "design": {"dopant": "Ag", "codopant": "Sr", "share": 50, "cations": 12}, "added_cations_1e14_per_cm2": {"Ag": 5.44, "Sr": 5.44}, "method": "Learned potentials made this structure. NEP89 quenched the two films, and PET-MAD relaxed them, and then, with every mass set to 25 u, melted the middle of the stack at 5000 K, held it at 3200 K for 4.5 ps, cooled it to 1400 K in 9 ps and then to 100 K, and relaxed it. r²SCAN at 500 eV (PAW, Γ point, dipole correction) then relaxed it for up to 12 steps, towards 0.12 eV/Å. Atoms tagged 0 stayed where the potentials put them, and those tagged 2 moved as one body. The undoped stacks' and crystalline oxides' values were calculated beforehand in the DFT code, with the same PAW files. A threshold shift is the vacuum step of a blank, which is the same stack with a layer of HfO₂, less this stack's. The blank's layer has as many cations as this one. What HSE06 adds to the blank is taken from a blank with eight. No cell was tested for whether bonds still join the silica to the hafnia.", "check_against_measurements": "At this dose the method failed its check. With La, Al and Y, mean shifts from the blank were 0.37 V off, where predicting no shift gives 0.29, though the three came out in the measured order. From the stack with no layer, which wasn't the check's zero, they were 0.20 V off. The measured values were interpolated or scaled from other doses, and the other elements and quantities are unchecked at this one. No measured shift was compared for Ag. Measured with Sr alone, in other stacks: the most negative of five caps of unknown dose (Kirsch et al., Applied Physics Letters, 2008), whose shifts were 0.25 to 0.6 V in size (Sivasubramani et al., VLSI Symposium 2007).", "limits": "There is no silicon channel, gate metal or fixed charge, and the layer was put at the interface by hand. The potentials have no explicit long-range electrostatics. PET-MAD's energies favour large dipoles more than r²SCAN's do, so it probably exaggerates differences between layers. The slab's free faces can set its gap. The melt's height is fixed by an assumed volume for each oxide, which the added thickness mostly repeats.", "note": "This is one small glass. Its step scatters from glass to glass by 0.6 to 1.2 V, depending on the layer, so only the mean of many is a prediction. A state's shares are as the DFT code divides it among the atoms, and another division would give other shares.", "zero_of_the_shifts": "The blank only adds HfO₂ to HfO₂, which should shift nothing, yet its vacuum step lies 0.41 ± 0.05 V from that of the stack with no layer, for an unknown cause. So the zero of these shifts is unsure by about that much, and those from the blank were mostly more negative than the measured ones.", "threshold_shift_of_all_cells_V": {"mean": -1.502, "standard_error": 0.084, "cells": 121, "mean_from_the_stack_with_no_layer": -1.075}, "r2SCAN": {"vacuum_step_hafnia_less_silica_eV": 0.188, "slab_gap_eV": 2.286, "highest_filled_state_shares": {"Si": 0.0, "O": 0.52, "Hf": 0.03, "Sr": 0.01, "Ag": 0.44}, "lowest_empty_state_shares": {"Si": 0.06, "O": 0.47, "Hf": 0.01, "Sr": 0.08, "Ag": 0.37}, "threshold_shift_V": -1.553, "largest_force_left_eV_per_angstrom": 0.094, "dopants": {"Ag": {"effective_coordination_number": 2.75, "oxygen_bond_angstrom": 2.202, "share_of_its_oxygens_on_Si": 0.5, "share_of_its_oxygens_on_Hf": 0.36}, "Sr": {"effective_coordination_number": 4.77, "oxygen_bond_angstrom": 2.506, "share_of_its_oxygens_on_Si": 0.33, "share_of_its_oxygens_on_Hf": 0.57}}, "Si_O_Si_bridges": 45, "oxygens_on_one_Si": 6, "O_O_bonds": 0}, "structure_from_the_learned_potentials": {"cell_angstrom": [10.5, 10.5, 30.0], "elements": "Si O O O O Si Si O O O Si O Si O O Si Si O Si Si O O O O O O O Si O O Si O O O O O O O Si O Si Si O O Si O Si O O O O Si O O O O Si O O O Si O O Si O O Si O O Si Si Si O O O O Hf O O Hf Hf O O O O O Hf O O O O O Hf O O O Hf O O O O O O Hf O O Hf Hf Hf O O O O O Hf O O Hf Hf Hf O O Hf O O Hf O O O O Hf Hf O O Hf O Hf O Hf Hf O Hf Hf O Sr O Ag O O Sr O Sr Sr O Ag O Ag O Sr Ag O Sr O Ag Ag", "tags": "111110100100100011010101010011010011110010011010100100100001111001011011112111211211121112121122212211112122121221111112222221212122112222122222111111111111111111111", "positions_angstrom": [[5.218, 4.789, 13.626], [5.198, 0.031, 12.306], [4.233, 8.002, 11.927], [7.817, 9.34, 12.452], [5.671, 5.864, 14.697], [1.683, 9.349, 5.954], [9.266, 6.685, 9.642], [3.358, 4.165, 8.55], [4.925, 0.256, 5.712], [8.647, 7.9, 10.477], [9.61, 0.079, 6.139], [5.833, 0.377, 8.179], [0.439, 2.012, 12.798], [0.012, 7.313, 8.831], [5.95, 8.423, 5.382], [5.747, 9.278, 8.449], [7.75, 2.022, 9.956], [0.407, 3.335, 11.794], [7.364, 8.308, 6.227], [7.033, 2.853, 11.992], [2.105, 6.207, 7.798], [0.504, 8.227, 13.482], [8.967, 1.576, 5.961], [7.376, 1.521, 12.897], [4.511, 8.769, 7.503], [5.54, 9.076, 10.021], [7.072, 8.589, 7.81], [4.584, 9.181, 5.909], [8.129, 0.539, 10.502], [1.82, 1.267, 12.208], [1.116, 0.447, 8.259], [0.474, 2.485, 14.317], [8.209, 4.13, 6.651], [3.106, 8.949, 5.231], [8.611, 6.926, 12.95], [0.559, 5.758, 12.82], [8.383, 3.092, 11.063], [6.218, 2.382, 10.589], [8.014, 2.541, 6.883], [8.266, 6.064, 8.551], [7.809, 7.806, 11.852], [0.682, 6.831, 7.426], [0.907, 7.991, 6.348], [9.809, 0.828, 12.54], [4.6, 9.49, 11.304], [1.533, 2.036, 8.244], [8.3, 0.368, 12.123], [8.243, 2.182, 8.455], [1.692, 5.203, 10.378], [2.145, 10.183, 7.266], [6.48, 2.259, 6.475], [2.28, 0.746, 10.743], [10.131, 0.107, 7.696], [10.202, 5.732, 6.77], [6.547, 4.051, 12.919], [7.892, 6.78, 6.057], [8.597, 5.654, 7.001], [3.987, 2.076, 7.284], [8.492, 9.428, 5.819], [9.678, 5.475, 10.625], [0.454, 4.897, 11.419], [4.003, 6.309, 9.854], [4.167, 3.686, 14.154], [5.31, 1.259, 6.916], [0.48, 10.253, 5.26], [3.228, 1.905, 10.007], [3.064, 2.584, 8.483], [1.043, 0.208, 9.848], [6.457, 6.944, 11.418], [2.675, 5.5, 9.117], [4.848, 6.641, 11.234], [10.095, 6.915, 13.641], [3.145, 7.624, 15.864], [5.422, 2.86, 18.976], [2.01, 9.227, 22.955], [2.049, 0.111, 19.156], [7.273, 9.187, 19.25], [0.247, 7.849, 20.757], [9.009, 9.227, 22.953], [3.731, 9.324, 19.601], [2.0, 6.784, 20.693], [3.76, 8.901, 24.768], [3.748, 2.607, 20.824], [2.138, 8.105, 19.07], [0.262, 0.098, 21.088], [2.006, 1.254, 22.753], [0.429, 4.178, 19.166], [0.282, 5.326, 21.081], [3.804, 5.355, 21.009], [5.509, 3.975, 22.954], [7.451, 2.554, 20.4], [9.01, 3.979, 22.957], [5.508, 6.719, 20.657], [3.712, 4.58, 17.258], [3.759, 1.208, 24.708], [0.258, 6.46, 24.718], [3.761, 10.34, 23.237], [9.012, 5.103, 19.138], [7.26, 6.459, 24.713], [2.01, 3.979, 22.952], [7.245, 7.808, 20.799], [7.227, 0.07, 21.092], [3.766, 0.133, 21.134], [5.489, 1.527, 20.607], [0.262, 3.649, 24.767], [8.982, 7.969, 19.023], [5.509, 7.754, 24.344], [0.258, 10.342, 23.238], [7.164, 4.119, 19.144], [7.258, 3.649, 24.769], [0.033, 2.539, 20.318], [0.258, 8.902, 24.767], [9.007, 1.255, 22.757], [2.12, 2.902, 18.952], [3.771, 4.137, 19.234], [5.333, 8.101, 19.083], [1.986, 5.488, 19.143], [8.993, 1.24, 20.683], [9.003, 6.625, 20.596], [9.009, 7.755, 24.344], [9.01, 6.506, 22.759], [3.761, 6.459, 24.716], [5.509, 2.503, 24.343], [5.507, 1.254, 22.757], [0.259, 1.209, 24.71], [1.986, 1.532, 20.547], [7.258, 8.9, 24.768], [7.017, 9.16, 17.244], [5.507, 6.502, 22.76], [3.749, 7.914, 21.049], [9.009, 2.504, 24.343], [2.008, 7.756, 24.347], [8.954, 0.065, 19.072], [7.224, 5.297, 21.075], [0.26, 5.094, 23.244], [5.51, 9.225, 22.951], [3.76, 5.092, 23.242], [7.26, 1.208, 24.714], [0.252, 9.295, 19.223], [7.26, 5.091, 23.242], [2.008, 6.506, 22.762], [2.01, 2.504, 24.339], [7.261, 10.342, 23.24], [3.759, 3.65, 24.767], [1.325, 6.728, 17.065], [0.409, 4.218, 17.182], [0.451, 9.508, 15.238], [0.32, 9.035, 17.281], [4.431, 5.498, 12.316], [5.267, 7.006, 16.835], [5.631, 5.472, 19.007], [2.414, 2.911, 16.089], [6.259, 1.08, 17.098], [7.551, 3.424, 17.257], [4.093, 2.414, 12.301], [4.05, 1.078, 16.131], [5.619, 3.983, 16.345], [9.925, 6.414, 15.171], [9.246, 4.054, 15.59], [4.644, 0.53, 14.233], [3.145, 9.911, 10.786], [2.723, 7.165, 13.634], [5.452, 0.128, 19.148], [3.278, 9.649, 16.204], [8.688, 8.076, 16.359]]}, "structure_after_r2SCAN": {"cell_angstrom": [10.5, 10.5, 30.0], "elements": "Si O O O O Si Si O O O Si O Si O O Si Si O Si Si O O O O O O O Si O O Si O O O O O O O Si O Si Si O O Si O Si O O O O Si O O O O Si O O O Si O O Si O O Si O O Si Si Si O O O O Hf O O Hf Hf O O O O O Hf O O O O O Hf O O O Hf O O O O O O Hf O O Hf Hf Hf O O O O O Hf O O Hf Hf Hf O O Hf O O Hf O O O O Hf Hf O O Hf O Hf O Hf Hf O Hf Hf O Sr O Ag O O Sr O Sr Sr O Ag O Ag O Sr Ag O Sr O Ag Ag", "tags": "111110100100100011010101010011010011110010011010100100100001111001011011112111211211121112121122212211112122121221111112222221212122112222122222111111111111111111111", "positions_angstrom": [[5.244, 4.628, 13.458], [5.201, -0.201, 12.345], [4.211, 7.812, 11.894], [7.829, 9.189, 12.442], [5.408, 5.847, 14.436], [1.683, 9.349, 5.954], [9.311, 6.601, 9.643], [3.358, 4.165, 8.55], [4.925, 0.256, 5.712], [8.726, 7.779, 10.533], [9.61, 0.079, 6.139], [5.833, 0.377, 8.179], [0.444, 1.814, 12.65], [0.012, 7.313, 8.831], [5.95, 8.423, 5.382], [5.747, 9.278, 8.449], [7.758, 1.929, 9.949], [0.496, 3.07, 11.55], [7.364, 8.308, 6.227], [7.102, 2.724, 12.018], [2.105, 6.207, 7.798], [0.547, 7.76, 13.545], [8.967, 1.576, 5.961], [7.44, 1.36, 12.875], [4.511, 8.769, 7.503], [5.567, 8.997, 10.007], [7.072, 8.589, 7.81], [4.584, 9.181, 5.909], [8.058, 0.409, 10.433], [1.888, 1.086, 12.203], [1.116, 0.447, 8.259], [0.316, 2.286, 14.157], [8.209, 4.13, 6.651], [3.106, 8.949, 5.231], [8.589, 6.706, 12.929], [0.488, 5.378, 12.766], [8.443, 2.942, 11.076], [6.249, 2.324, 10.611], [8.014, 2.541, 6.883], [8.266, 6.064, 8.551], [7.833, 7.648, 11.866], [0.682, 6.831, 7.426], [0.907, 7.991, 6.348], [9.856, 0.608, 12.332], [4.595, 9.302, 11.293], [1.533, 2.036, 8.244], [8.314, 0.194, 12.047], [8.243, 2.182, 8.455], [1.726, 5.144, 10.373], [2.145, 10.183, 7.266], [6.48, 2.259, 6.475], [2.344, 0.652, 10.711], [10.131, 0.107, 7.696], [10.202, 5.732, 6.77], [6.701, 3.933, 12.98], [7.892, 6.78, 6.057], [8.597, 5.654, 7.001], [3.987, 2.076, 7.284], [8.492, 9.428, 5.819], [9.721, 5.291, 10.488], [0.461, 4.663, 11.31], [4.009, 6.317, 9.758], [4.243, 3.475, 13.957], [5.31, 1.259, 6.916], [0.48, 10.253, 5.26], [3.257, 1.831, 9.968], [3.064, 2.584, 8.483], [1.08, 0.152, 9.829], [6.477, 6.856, 11.344], [2.675, 5.5, 9.117], [4.882, 6.507, 11.143], [10.058, 6.495, 13.637], [2.949, 6.991, 15.968], [5.019, 2.033, 18.904], [1.596, 8.335, 22.879], [1.656, -0.733, 19.07], [6.871, 8.344, 19.249], [-0.164, 6.965, 20.72], [8.595, 8.335, 22.878], [3.33, 8.466, 19.532], [1.602, 5.918, 20.639], [3.347, 8.009, 24.692], [3.327, 1.748, 20.721], [1.724, 7.257, 19.04], [-0.143, -0.778, 21.002], [1.592, 0.362, 22.678], [0.002, 3.341, 19.129], [-0.134, 4.446, 21.009], [3.4, 4.486, 20.93], [5.096, 3.083, 22.878], [7.058, 1.677, 20.249], [8.596, 3.087, 22.881], [5.095, 5.858, 20.6], [3.245, 3.744, 17.164], [3.345, 0.316, 24.632], [-0.155, 5.568, 24.642], [3.347, 9.448, 23.161], [8.59, 4.257, 19.076], [6.846, 5.567, 24.637], [1.597, 3.087, 22.876], [6.838, 6.938, 20.77], [6.82, -0.8, 21.012], [3.358, -0.727, 21.055], [5.074, 0.676, 20.534], [-0.152, 2.757, 24.691], [8.567, 7.131, 19.001], [5.095, 6.863, 24.268], [-0.155, 9.45, 23.162], [6.731, 3.305, 19.06], [6.844, 2.757, 24.693], [-0.371, 1.668, 20.24], [-0.155, 8.011, 24.691], [8.593, 0.363, 22.681], [1.694, 2.052, 18.858], [3.361, 3.296, 19.142], [4.961, 7.275, 19.055], [1.572, 4.63, 19.087], [8.588, 0.392, 20.615], [8.588, 5.757, 20.543], [8.595, 6.863, 24.268], [8.597, 5.614, 22.684], [3.347, 5.567, 24.64], [5.095, 1.611, 24.267], [5.093, 0.362, 22.681], [-0.155, 0.317, 24.634], [1.576, 0.666, 20.468], [6.844, 8.008, 24.692], [6.626, 8.348, 17.212], [5.093, 5.61, 22.684], [3.348, 7.051, 20.984], [8.596, 1.612, 24.267], [1.595, 6.864, 24.271], [8.546, -0.769, 18.997], [6.79, 4.416, 20.99], [-0.154, 4.202, 23.168], [5.097, 8.333, 22.876], [3.347, 4.201, 23.166], [6.846, 0.316, 24.638], [-0.157, 8.42, 19.216], [6.846, 4.199, 23.166], [1.594, 5.614, 22.687], [1.596, 1.612, 24.264], [6.847, 9.45, 23.164], [3.346, 2.758, 24.691], [1.119, 5.89, 17.003], [-0.044, 3.425, 17.144], [0.388, 8.858, 15.38], [-0.081, 8.173, 17.271], [4.55, 5.203, 12.038], [5.092, 6.28, 16.805], [5.206, 4.648, 18.912], [1.841, 2.024, 16.273], [6.017, 0.321, 17.119], [7.077, 2.749, 17.107], [4.315, 2.034, 12.329], [3.793, 0.48, 16.129], [5.123, 3.124, 16.081], [9.785, 5.847, 15.089], [8.867, 3.523, 15.495], [4.442, 0.079, 14.242], [3.203, 9.81, 10.697], [2.81, 6.708, 13.684], [5.044, -0.698, 19.073], [3.158, 9.007, 16.182], [8.388, 7.433, 16.308]]}, "run_times": ["melt and quench of 2 cells with the learned potential PET-MAD, 64 runs (165 atoms): 2,866 to 7,043 s each on 4 vCPUs (AMD EPYC, Intel Xeon).", "r²SCAN relaxation, 124 runs (165 atoms): 115 to 1,288 s each on 16 vCPUs (AMD EPYC, Intel Xeon).", "HSE06 single point, 4 runs (165 atoms): 513 to 999 s each on 16 vCPUs (AMD EPYC, Intel Xeon)."]}